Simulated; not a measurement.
{"formula": "NaBaUN3", "space_group": "C2/c", "property": "Bader charges", "method": {"name": "r²SCAN, with Bader's analysis of the density", "program": "our DFT code", "known_error": "In our tests on over 100 crystals, our DFT code's and VASP's mean charges of an element differed by 0.01 e in the median, and by about 0.3 e at most, in perchlorates, where our DFT code's match a calculation with all the electrons."}, "notes": ["A Bader charge is not an oxidation state: in a salt it's usually smaller, and in an alloy it also counts how the atoms share the space.", "Our own script averages the atoms' charges, and gives any maximum of the density on a bond between two like atoms of a non-metal or metalloid to those atoms.", "The values leave out spin–orbit coupling.", "The remaining notes are on the crystal's structure and ground state.", "In our tests against measurement, r²SCAN bound U₂N₃ too strongly, by 0.12 to 0.15 eV per atom, though it had UN's formation energy right.", "The gap in r²SCAN is typically 20 to 30% too narrow, by our tests.", "With spin–orbit coupling a gap in r²SCAN is usually too narrow, so it needn't be nearer the real one than the gap without."], "values": {"mean_charges_e": {"Na": 0.83, "Ba": 1.44, "U": 2.36, "N": -1.55}, "mean_basin_volumes_Å3": {"Na": 9.1, "Ba": 25.8, "U": 18.0, "N": 18.2}}, "structure": {"cell": {"a": 5.936, "b": 12.358, "c": 5.985, "beta": 101.99}, "sites": [["Na", "4e", 0, 0.0675, 0.25], ["Ba", "4e", 0, 0.7506, 0.25], ["U", "4e", 0, 0.4321, 0.25], ["N", "4e", 0, 0.2711, 0.25], ["N", "8f", 0.1942, 0.4454, 0.9975]], "relaxed_in": "r²SCAN", "starting_structure": "a calculated one from the Alexandria database"}, "ground_state": {"method": "r²SCAN", "program": "our DFT code", "energy_above_hull_meV_per_atom": 32, "magnetic_order": "none"}, "run_times": {"this_property": ["Our DFT code, r²SCAN single point with Bader charges (12 atoms, 200 k-points): 77 s on 4 vCPUs (Intel Xeon)."]}}